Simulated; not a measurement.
{"formula": "Nd3Ir", "space_group": "Pnma", "property": "plasma frequency and Fermi velocity", "method": {"name": "r²SCAN", "program": "Our DFT code and BoltzTraP2 26.3.1", "known_error": "In our tests on 28 metals, its plasma frequencies missed the measured ones by 13% in the median and were mostly too high, most of all in the magnets Fe and FeSn, at 1.7 and 2.6 times the measured."}, "notes": ["BoltzTraP2 interpolated the bands from 1400 irreducible k-points. The sums over the Fermi surface are at 300 K, without spin–orbit coupling. The plasma frequency is Drude's, unscreened. All electrons are taken to have one mean free path λ, which isn't calculated. Correlations that make electrons heavier are left out.", "These are the figures of the magnetic order that is given, and can change much with that order.", "The remaining notes are on the crystal's structure and ground state.", "Nd is calculated as trivalent, with its 4f electrons held in the core, so their moment and levels are left out. Its PAW file is pslibrary's, regenerated with an added f projector that was set by agreement with VASP.", "The ground state's values with spin–orbit coupling are our DFT code's without it, plus the changes that VASP finds in r²SCAN, since our DFT code can't add it with our PAW files that hold 4f electrons in the core."], "caution": "The crystal's structure or ground state is in some doubt; see the notes after the results.", "structure": {"cell": {"a": 7.347, "b": 9.898, "c": 6.578}, "sites": [["Nd", "4c", 0.0389, 0.25, 0.1435], ["Nd", "8d", 0.1706, 0.0665, 0.6757], ["Ir", "4c", 0.3804, 0.25, 0.9414]], "relaxed_in": "r²SCAN", "starting_structure": "a calculated one from the Materials Project"}, "values": {"plasma_frequency_eV": 1.94, "rms_fermi_velocity_1e5_m_per_s": 2.08, "resistivity_times_mean_free_path_1e-16_ohm_m2": 29.4, "lowest_plasma_frequency_eV": 1.85, "highest_plasma_frequency_eV": 2.0, "resistivity_times_mean_free_path_along_best_axis_1e-16_ohm_m2": 28.2, "resistivity_times_mean_free_path_along_worst_axis_1e-16_ohm_m2": 31.4, "spin_polarisation_of_current_percent": 8}, "ground_state": {"method": "r²SCAN", "program": "our DFT code", "energy_above_hull_meV_per_atom": 1, "magnetic_order_without_4f_moments": "ferromagnetic", "kind_of_order_is_decided_in_this_method": false}, "notes_on_the_results": {"notes": ["The plasma frequency is 2.00 eV along a, 1.97 along c and 1.85 along b, with a root mean square of 1.94.", "The resistivity times λ is 28.2 × 10⁻¹⁶ Ω m² along c, 28.8 along a and 31.4 along b, with a harmonic mean of 29.4.", "The mean plasma frequency is 1.43 eV for the majority spin and 1.32 eV for the minority spin, which add in squares. In these sums the two spins have 0.54 and 0.46 states per eV and atom, with root-mean-square velocities of 2.08 and 2.08 × 10⁵ m/s. With one relaxation time, the current's spin polarisation is 8%, in favour of the majority spin.", "The remaining notes are on the crystal's structure and ground state.", "The magnetic order is undecided, since the lowest states are too close to rank with confidence. DFT often gives a metal weak moments, outside its 4f shells, that the real one lacks, so this one's may not be real. In the real crystal, ordered 4f spins can induce such weak moments, and set their order."]}, "run_times": {"this_property": ["Our DFT code, r²SCAN single point with band energies, 12 runs (16 atoms, 200 k-points, spin-polarised): from 84 s (bands at 39 k-points) to 2.8 min (bands at 467 k-points) on 16 vCPUs (AMD EPYC), summing to 25 min.", "BoltzTraP2, band interpolation and Boltzmann transport, 5 runs (16 atoms): from 3 s (22 bands, 39 irreducible k-points) to 17 s (24 bands, 1,400 irreducible k-points) on 4 vCPUs (AMD EPYC), summing to 34 s.", "Together these used 6.6 vCPU-hours."]}}